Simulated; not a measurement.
{"formula": "C5H9Cl5MoNO2", "space_group": "P2_1", "property": "magnetic ground state among collinear orders", "method": {"name": "r²SCAN+rVV10", "program": "dft", "known_error": "On insulators without a U in our tests, it told rightly whether a magnet has a net moment or is an antiferromagnet in 124 of 135, missed measured ordered moments by 0.4 μB on average, and gave an order to 9 of 22 that really have none. Its competing phases and elements may have used one too. Put on one zero, their energies agreed within 0.13 meV per atom in nine of ten, but about one magnetic run in fifty ended in another state."}, "notes": ["The moments are spins alone, and a site's is that within a sphere whose radius is about 0.4 of its atom's shortest bond.", "A label such as O2 counts that element's sites, in the structure's order.", "Without a U, the gap in r²SCAN+rVV10 of a compound with moments on an open d shell can be several times too narrow."], "caution": "Some of these results are doubtful; see the notes after them.", "structure": {"cell": {"a": 7.994, "b": 6.532, "c": 11.443, "beta": 96.25}, "sites": [["N", "2a", 0.1427, 0.0051, 0.2106], ["H", "2a", 0.0391, 0.8751, 0.6475], ["H", "2a", 0.049, 0.298, 0.1606], ["H", "2a", 0.0664, 0.6129, 0.6161], ["H", "2a", 0.0853, 0.8644, 0.1987], ["H", "2a", 0.1085, 0.6071, 0.8304], ["H", "2a", 0.2146, 0.0245, 0.142], ["H", "2a", 0.2176, 0.1918, 0.4831], ["H", "2a", 0.2667, 0.3353, 0.3604], ["H", "2a", 0.3849, 0.0113, 0.3103], ["Mo", "2a", 0.3825, 0.0802, 0.8563], ["C", "2a", 0.009, 0.1696, 0.2114], ["C", "2a", 0.01, 0.222, 0.3407], ["C", "2a", 0.1955, 0.2045, 0.3878], ["C", "2a", 0.2162, 0.8246, 0.3968], ["C", "2a", 0.2529, 0.011, 0.3262], ["O", "2a", 0.0949, 0.7187, 0.3805], ["O", "2a", 0.3223, 0.8577, 0.7979], ["Cl", "2a", 0.1294, 0.1899, 0.9296], ["Cl", "2a", 0.3239, 0.3108, 0.7009], ["Cl", "2a", 0.3311, 0.5714, 0.1784], ["Cl", "2a", 0.3705, 0.7875, 0.5178], ["Cl", "2a", 0.478, 1.0057, 0.0559]], "relaxed_in": "r²SCAN+rVV10", "starting_structure": "a measured one from the Crystallography Open Database"}, "values": {"magnetic_order": "ferromagnetic", "kind_of_order_is_decided_in_this_method": false, "net_moment_μB_per_formula_unit": 1.0, "magnetisation_T": 0.039, "site_moments_μB": {"Mo": 0.37, "O2": -0.07, "Cl2": 0.04, "Cl3": 0.03}, "list_of_orders": [{"order": "parallel spins", "energy_meV_per_magnetic_atom": 0}, {"order": "spins opposed in none of the Mo–Mo pairs at 4.87 Å, none at 7.95 Å and all at 9.17 Å", "energy_meV_per_magnetic_atom": 0.0}, {"order": "spins opposed in none of the Mo–Mo pairs at 4.87 Å, all at 7.95 Å and all at 9.17 Å", "energy_meV_per_magnetic_atom": 0.0}, {"order": "spins opposed in none of the Mo–Mo pairs at 4.87 Å, all at 7.95 Å and none at 9.17 Å", "energy_meV_per_magnetic_atom": 0.0}, {"order": "spins opposed in all of the Mo–Mo pairs at 4.87 Å, all at 7.95 Å and none at 9.17 Å", "energy_meV_per_magnetic_atom": 0.1}]}, "ground_state": {"method": "r²SCAN+rVV10", "program": "dft", "energy_above_hull_meV_per_atom": 144}, "notes_on_the_results": {"notes": ["By their coarse meshes of k-points, the list's energies can be several meV off.", "The lowest orders that were compared lie within 1 meV per magnetic atom of each other, so in this method the crystal would order only below about 10 K, if at all, unless other pairs of spins couple more strongly.", "The magnetic order is undecided, since the lowest states are too close to rank with confidence. One of them has opposed spins and no net moment, and the values are for another.", "This is the lowest state found from ten collinear starts. The list's distances and energies, per Mo, are from rougher runs with fewer k-points, on the structure relaxed from parallel spins. The list leaves out further states, from +0.1 up."]}}